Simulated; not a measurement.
{"formula": "MgV2O6", "space_group": "C2/m", "property": "lattice thermal conductivity", "of": {"temperature_K": 300}, "method": {"name": "the phonons' Boltzmann equation with three-phonon, four-phonon and isotope scattering, and wave-like tunnelling between branches, on forces from r²SCAN", "program": "The DFT code, phono3py 4.13 and FourPhonon 1.3, with our own scripts for the force constants", "known_error": "In our test of r²SCAN near 300 K on 44 crystals that are bonded in three dimensions, it lay typically 13% above single crystals' measured values and 50% above polycrystals', and one in ten was off by a factor of 2."}, "notes": ["The conductivity is a mean over directions, for the perfect lattice as it is at 0 K, whether or not that survives to this temperature.", "The force constants were fitted to the forces in 158 randomly displaced supercells, with Born charges found by perturbation theory with r²SCAN.", "The strongest bonds set the cubic forces' share, which says little of a loosely held atom.", "The carriers' medians are weighted by the heat that each mode carries, and that of the free path needn't be the product of the other two. These medians follow whichever modes still carry the heat, so more scattering can raise them.", "The carriers' speed along a direction is only its part that way, and the figures that name no direction are of the mean.", "Branches are counted from the lowest at each wavevector.", "The phonons' mesh has 1,050 wavevectors, and a listed mode's share of the heat is that of all its equivalent wavevectors together. The modes nearest Γ also stand for the longer waves that the mesh misses, so their shares, and those of the lowest frequencies, depend on the mesh.", "Tunnelling between branches is in the conductivity, and is left out of the shares of the heat and of the medians. Tunnelling isn't calculated again for any figure in grains, with one isotope or without four-phonon scattering.", "The grains' walls are taken to scatter every phonon.", "Wavevectors q are in the reciprocal axes of the conventional cell.", "The remaining notes are on the crystal's structure and ground state.", "A real form can lie above another if it is made at high pressure or temperature. DFT can also misrank two forms, as r²SCAN puts rutile above anatase, and hcp Co above bcc.", "In our tests on thirteen oxides of pentavalent V, the gap in r²SCAN was from 13% narrower than the measured one to 30% wider, and more often wider."], "caution": "The crystal's structure or ground state is in some doubt; see the notes after the results.", "structure": {"cell": {"a": 9.326, "b": 3.44, "c": 6.784, "beta": 111.57}, "sites": [["Mg", "2a", 0, 0, 0], ["V", "4i", 0.1952, 0, 0.6596], ["O", "4i", 0.0417, 0, 0.7267], ["O", "4i", 0.3085, 0, 0.4364], ["O", "4i", 0.3489, 0, 0.8854]], "relaxed_in": "r²SCAN", "starting_structure": "a measured one from the Crystallography Open Database"}, "values": {"conductivity_W_per_m_K": 5.1, "conductivity_by_axis_W_per_m_K": {"a": 4.5, "b": 7.0, "c": 4.5}, "principal_conductivities_W_per_m_K": [3.5, 5.0, 7.0], "isotopically_pure_conductivity_W_per_m_K": 5.2, "conductivity_in_100_nm_grains_W_per_m_K": 4.5, "lattice_thermal_diffusivity_mm2_per_s": 1.9, "isochoric_heat_capacity_MJ_per_m3_K": 2.65, "heat_carriers": {"median_free_path_nm": 6.3, "median_speed_km_per_s": 3.4, "median_lifetime_ps": 2.1, "percent_of_heat_capacity_that_carries_half_the_heat": 3.8}, "heat_carriers_along_the_best_direction": {"median_speed_km_per_s": 3.1, "median_lifetime_ps": 1.5, "percent_of_heat_capacity_that_carries_half_the_heat": 3.0}, "heat_carriers_along_the_worst_direction": {"median_speed_km_per_s": 2.1, "median_lifetime_ps": 1.9, "percent_of_heat_capacity_that_carries_half_the_heat": 2.5}, "frequency_below_which_heat_is_carried_cm-1": {"50%": 109, "90%": 542}, "percent_of_heat_by_frequency_cm-1": {"0 to 100": 46, "100 to 200": 27, "200 to 300": 7, "300 to 400": 5, "400 to 500": 5, "500 to 600": 3, "600 to 700": 4, "over 700": 5}, "percent_of_heat_by_branch": {"1": 21, "2": 21, "3": 19, "4": 6, "5": 4, "6": 2, "7 to 27": 27}, "modes_that_carry_the_most_heat": [{"branch": 2, "at": "q = (1/5, 0, −1/7)", "equivalent_wavevectors": 2, "frequency_cm-1": 34, "speed_km_per_s": 3.9, "lifetime_ps": 56, "percent_of_heat": 2.8}, {"branch": 3, "at": "q = (1/5, 1/15, −1/7)", "equivalent_wavevectors": 4, "frequency_cm-1": 77, "speed_km_per_s": 6.7, "lifetime_ps": 7.2, "percent_of_heat": 1.7}, {"branch": 1, "at": "q = (1/5, 0, −1/7)", "equivalent_wavevectors": 2, "frequency_cm-1": 31, "speed_km_per_s": 4.0, "lifetime_ps": 33, "percent_of_heat": 1.7}, {"branch": 3, "at": "q = (0, 1/15, 0)", "equivalent_wavevectors": 2, "frequency_cm-1": 47, "speed_km_per_s": 7.0, "lifetime_ps": 9.6, "percent_of_heat": 1.3}, {"branch": 3, "at": "q = (0, 0, 1/7)", "equivalent_wavevectors": 2, "frequency_cm-1": 43, "speed_km_per_s": 6.3, "lifetime_ps": 9.4, "percent_of_heat": 1.2}, {"branch": 3, "at": "q = (1/5, 0, 0)", "equivalent_wavevectors": 2, "frequency_cm-1": 40, "speed_km_per_s": 5.1, "lifetime_ps": 13, "percent_of_heat": 1.1}, {"branch": 3, "at": "q = (0, 1/15, 1/7)", "equivalent_wavevectors": 4, "frequency_cm-1": 67, "speed_km_per_s": 6.7, "lifetime_ps": 4.4, "percent_of_heat": 1.0}, {"branch": 3, "at": "q = (1/5, 1/15, 0)", "equivalent_wavevectors": 4, "frequency_cm-1": 64, "speed_km_per_s": 6.2, "lifetime_ps": 4.7, "percent_of_heat": 0.9}], "heat_capacity_weighted_anharmonic_linewidth_percent_of_frequency": 3.2, "cubic_forces_at_classical_thermal_displacements_percent_of_harmonic": 14, "four_phonon_percent_of_heat_carrying_phonons_scattering": 9, "tunnelling_percent_of_conductivity": 10}, "ground_state": {"method": "r²SCAN", "program": "dft", "energy_above_hull_meV_per_atom": 13, "magnetic_order": "none"}, "notes_on_the_results": {"notes": ["The direction of the lowest principal value lies 34° from the normal to a and b.", "The conductivity would be 10% higher without four-phonon scattering, and 1% lower in the relaxation-time approximation.", "Our own correction for the longest sound waves, which phono3py's mesh samples poorly, gives 8% of the conductivity.", "A separate calculation of its harmonic spectrum, by frozen waves, found no imaginary mode at its own wavevectors.", "The remaining notes are on the crystal's structure and ground state.", "The crystal lies 13 meV per atom above another structure of this formula, one built by analogy with a form of NiV₂O₆, in space group C2/c."]}, "run_times": {"this_property": ["Drawing of randomly displaced supercells: 2 s on 4 vCPUs (Intel Xeon).", "r²SCAN single point, 162 runs: from 8 s (27 atoms, 2×2×2 k-mesh) to 89 s (45 atoms, 12 k-points) on 4 vCPUs, summing to 73 min.", "r²SCAN DFPT permittivity and Born charges with their ground state (9 atoms, 108 k-points, 160-point k-mesh for the field's response in a reduced basis): 2.0 min on 16 vCPUs (AMD EPYC).", "phono3py and FourPhonon, phonon Boltzmann transport with three-phonon scattering and randomly sampled four-phonon processes, after a fit of force constants to given forces (9 atoms, 1,050 three-phonon q-points): 5.4 min on 16 vCPUs (AMD EPYC).", "Together these used 6.9 vCPU-hours."]}}